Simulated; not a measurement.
{"formula": "Zr2CoRh", "space_group": "Pmc2_1", "property": "orbital make-up of the electronic states", "method": {"name": "r²SCAN, with Löwdin's projections of the states", "program": "our DFT code", "known_error": "In our tests on 61 crystals, our DFT code and VASP agreed within 0.05 eV on a centre and 1 point on a share nine times in ten, but another choice of orbitals often changes a share by 10 to 60% of itself, and typically moves a centre by 0.1 eV, or by 0.3 for an early metal's d and 0.7 for a metal's p."}, "notes": ["Our DFT code projects the states on free atoms' orbitals, made orthogonal by Löwdin's method, and our own script averages over energy, so counts and shares are approximate.", "A shell's centre is the mean energy of the middle 80% of its filled states, over all its element's atoms, and its marks are the means around their 10% and 90% points. Its count includes its share of the bonds, so a formally empty shell has one too.", "Energies are from the Fermi level, and states are counted down to −12 eV, or −17 for Zr 4d. A shell may have gaps between its marks, so its centre is a mean and needn't be a level. Weight in a distant band can pull a mark far out, and the centre too.", "Densities of states are of both spins, and are converged to about 5%, except beside narrow peaks and in dips. Those at the Fermi level are averaged over about 0.1 eV, so beside a steep edge they take in its tail.", "The rest of the states lies in shells that aren't named, such as most elements' outer s, or in no orbital, as between the atoms. Most metals' empty p shells aren't projected on, so their neighbours' counts and shares take in part of that weight.", "The remaining notes are on the crystal's structure and ground state.", "r²SCAN puts the magnetic metals Cr, Fe and Co too low in energy beside many of their compounds, so one that has been made can seem unstable, most of all where that element is among its competing phases.", "r²SCAN can give a metal moments that are too large, or that the real one lacks, and can choose the wrong order."], "values": {"filled_shells": {"Zr 4d": {"electrons_per_atom": 3.0, "centre_eV": -2.38, "lower_mark_eV": -4.2, "upper_mark_eV": -0.5}, "Co 3d": {"electrons_per_atom": 7.9, "centre_eV": -1.79, "lower_mark_eV": -3.2, "upper_mark_eV": -0.8}, "Rh 4d": {"electrons_per_atom": 8.3, "centre_eV": -3.06, "lower_mark_eV": -4.2, "upper_mark_eV": -1.4}}, "states_at_the_fermi_level_per_eV_per_atom": 0.47, "mean_states_per_eV_per_atom_in_ranges_from_the_fermi_level": {"−1.5 to 0 eV": 1.1, "−0.3 to 0 eV": 0.55, "0 to 0.3 eV": 0.66, "0 to 1.5 eV": 0.76}, "shares_at_the_fermi_level_percent": {"Zr 4d": 54, "Co 3d": 18, "Rh 4d": 9, "the rest": 19}, "states_at_the_fermi_level_per_eV_per_atom_of_its_element": {"Zr 4d": 0.5, "Co 3d": 0.34, "Rh 4d": 0.16}}, "structure": {"cell": {"a": 4.356, "b": 5.187, "c": 6.098}, "sites": [["Zr", "2a", 0, 0.1224, 0], ["Zr", "2b", 0.5, 0.3982, 0.353], ["Co", "2a", 0, 0.4175, 0.6285], ["Rh", "2b", 0.5, 0.0883, 0.7188]], "relaxed_in": "r²SCAN", "starting_structure": "a calculated one from the Open Quantum Materials Database"}, "ground_state": {"method": "r²SCAN", "program": "our DFT code", "energy_above_hull_meV_per_atom": 75, "magnetic_order": "antiferromagnetic"}, "notes_on_the_results": {"notes": ["Within 1.5 eV of the Fermi level the density of states, per eV and atom and averaged over about 0.1 eV, is highest (1.83) at −1.25 eV. Within 1.5 eV of the Fermi level it is lowest (0.47) at the Fermi level."]}, "run_times": {"this_property": ["Our DFT code, r²SCAN single point with density of states (16 atoms, 6×6×6 k-mesh, 1,100-point k-mesh for the density of states, spin-polarised): 3.4 min on 16 vCPUs (AMD EPYC)."]}}